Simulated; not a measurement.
{"material": "amorphous SiO₂/largely crystalline HfO₂ with an oxide layer of 75% Ba and 25% Ta", "family": "dipole layers between amorphous silica and largely crystalline hafnia", "design": {"dopant": "Ta", "codopant": "Ba", "share": 75}, "added_cations_1e14_per_cm2": {"Ba": 5.44, "Ta": 1.81}, "method": "Learned potentials made this structure. NEP89 quenched the two films, and PET-MAD relaxed them, and then, with every mass set to 25 u, melted the middle of the stack at 5000 K, held it at 3200 K for 4.5 ps, cooled it to 1400 K in 9 ps and then to 100 K, and relaxed it. r²SCAN at 500 eV (PAW, Γ point, dipole correction) then relaxed it for up to 12 steps, towards 0.12 eV/Å. Atoms tagged 0 stayed where the potentials put them, and those tagged 2 moved as one body. The undoped stacks' and crystalline oxides' values were calculated beforehand in the DFT code, with the same PAW files. A threshold shift is the vacuum step of a blank, which is the same stack with a layer of HfO₂, less this stack's.", "check_against_measurements": "This method missed its check: for six elements, differences between mean shifts were 0.32 V off, where 0.25 was allowed and predicting no change gives 0.44. That supports a large change's direction, and not its size. The other quantities are unchecked. No measured shift was compared for Ba.", "limits": "There is no silicon channel, gate metal or fixed charge, and the layer was put at the interface by hand. The potentials have no explicit long-range electrostatics. PET-MAD's energies favour large dipoles more than r²SCAN's do, so it probably exaggerates differences between layers. The slab's free faces can set its gap. The melt's height is fixed by an assumed volume for each oxide, which the added thickness mostly repeats.", "note": "This is one small glass. Its step scatters from glass to glass by 0.6 to 1.2 V, depending on the layer, so only the mean of many is a prediction. A state's shares are as the DFT code divides it among the atoms, and another division would give other shares.", "zero_of_the_shifts": "The blank only adds HfO₂ to HfO₂, which should shift nothing, yet its vacuum step lies 0.26 ± 0.05 V from that of the stack with no layer, for an unknown cause. So the zero of these shifts is unsure by about that much, and those from the blank were mostly more negative than the measured ones.", "threshold_shift_of_all_cells_V": {"mean": -1.09, "standard_error": 0.079, "cells": 127, "mean_from_the_stack_with_no_layer": -0.825}, "r2SCAN": {"vacuum_step_hafnia_less_silica_eV": 0.041, "slab_gap_eV": 4.105, "highest_filled_state_shares": {"Si": 0.0, "O": 0.95, "Hf": 0.05, "Ba": 0.0, "Ta": 0.0}, "lowest_empty_state_shares": {"Si": 0.23, "O": 0.68, "Hf": 0.0, "Ba": 0.09, "Ta": 0.0}, "threshold_shift_V": -1.569, "largest_force_left_eV_per_angstrom": 0.117, "dopants": {"Ba": {"effective_coordination_number": 5.24, "oxygen_bond_angstrom": 2.676, "share_of_its_oxygens_on_Si": 0.5, "share_of_its_oxygens_on_Hf": 0.46}, "Ta": {"effective_coordination_number": 4.96, "oxygen_bond_angstrom": 1.951, "share_of_its_oxygens_on_Si": 0.2, "share_of_its_oxygens_on_Hf": 0.5}}, "Si_O_Si_bridges": 42, "oxygens_on_one_Si": 12, "O_O_bonds": 0}, "structure_from_the_learned_potentials": {"cell_angstrom": [10.5, 10.5, 30.0], "elements": "Si O O O O O O O O O Si O Si O O Si Si Si O O O O Si O O O O O Si O O Si O O O Si Si O O O O O O O O Si O Si O O Si Si Si O Si Si Si Si O O Si O O Si O O O Si O O Si O O O Hf Hf Hf O O Hf Hf O O O O Hf O O O Hf O O Hf O O O Hf O O Hf Hf Hf O Hf O O O O Hf O Hf O O O Hf Hf O O O O Hf O Hf O Hf O O O O Hf O O O O O O O Hf O O O O Hf Hf O O O O O Ba O O Ta Ba Ba Ba O O O Ba Ta O Ba", "tags": "1011111110001011000010010010010011111100010010001011111110001100110001112112111111112222111212121212212112212222211121222121221212221121112112221111111111111111111", "positions_angstrom": [[9.078, 0.263, 13.202], [1.604, 3.578, 8.699], [8.897, 1.733, 9.634], [0.186, 3.069, 10.95], [9.603, 6.025, 11.933], [8.411, 9.652, 9.84], [5.05, 4.175, 15.238], [7.039, 5.835, 12.302], [2.9, 9.937, 10.234], [5.848, 6.997, 9.062], [1.526, 3.075, 7.166], [8.261, 9.441, 5.435], [9.158, 2.561, 10.975], [1.726, 1.472, 7.101], [8.198, 3.894, 10.995], [0.301, 6.586, 10.977], [8.939, 3.014, 6.081], [4.393, 4.19, 7.108], [9.164, 0.213, 7.558], [5.529, 4.785, 6.05], [2.119, 1.099, 12.317], [5.599, 0.946, 6.264], [9.341, 0.075, 5.94], [8.845, 1.596, 12.253], [7.541, 5.536, 7.619], [2.897, 3.779, 6.502], [9.371, 4.675, 15.174], [0.413, 10.182, 5.678], [8.28, 0.438, 8.878], [1.64, 6.689, 11.848], [4.138, 5.215, 8.341], [7.196, 8.347, 6.067], [0.49, 5.483, 9.825], [9.234, 9.39, 12.274], [0.349, 0.03, 10.529], [9.502, 7.928, 17.346], [9.723, 9.368, 10.735], [0.023, 0.455, 13.994], [1.435, 9.415, 7.918], [3.192, 10.084, 6.03], [8.231, 4.339, 5.378], [2.602, 10.457, 14.785], [5.116, 2.912, 7.804], [6.744, 0.899, 8.593], [8.197, 6.46, 9.898], [7.1, 5.345, 6.06], [7.702, 2.66, 7.105], [7.386, 6.855, 8.563], [3.319, 7.712, 8.784], [7.171, 6.848, 5.379], [1.188, 4.048, 10.152], [4.335, 6.522, 9.262], [1.773, 10.361, 11.286], [7.884, 10.422, 14.162], [3.022, 9.294, 8.75], [8.168, 5.526, 11.25], [5.63, 2.826, 15.873], [1.708, 10.411, 6.662], [7.702, 8.119, 7.596], [9.097, 1.572, 5.289], [1.58, 0.121, 13.605], [3.431, 5.38, 13.325], [4.488, 10.1, 8.259], [6.295, 1.896, 7.402], [10.438, 8.0, 10.323], [7.464, 5.884, 16.789], [5.653, 8.899, 6.085], [4.717, 10.113, 6.65], [10.487, 3.394, 6.592], [2.462, 4.264, 11.119], [2.909, 5.671, 11.875], [4.068, 6.225, 10.833], [4.669, 6.027, 24.71], [8.917, 6.068, 20.781], [5.006, 5.973, 19.321], [6.108, 9.53, 23.184], [10.334, 2.531, 19.161], [3.622, 6.004, 20.816], [8.175, 8.32, 16.521], [7.758, 0.837, 20.585], [2.577, 7.805, 20.635], [3.67, 9.563, 20.886], [6.391, 2.516, 21.02], [6.36, 6.054, 21.024], [2.227, 6.029, 24.659], [0.857, 2.529, 23.178], [9.92, 9.529, 24.71], [4.993, 0.78, 22.893], [7.212, 3.065, 16.368], [5.069, 2.52, 19.199], [5.423, 9.243, 17.175], [10.242, 7.779, 22.896], [5.154, 9.532, 19.335], [4.994, 7.778, 22.897], [1.162, 7.823, 19.196], [10.243, 4.28, 22.894], [10.389, 9.609, 19.49], [2.227, 2.529, 24.652], [5.675, 1.694, 14.729], [8.773, 4.277, 24.287], [6.11, 2.529, 23.189], [7.7, 4.323, 20.542], [9.92, 6.028, 24.71], [7.733, 7.762, 20.601], [1.149, 9.594, 21.076], [4.993, 4.278, 22.896], [2.269, 0.776, 22.697], [3.893, 0.641, 18.98], [0.858, 6.03, 23.184], [2.227, 9.532, 24.657], [3.521, 4.276, 24.285], [7.478, 2.532, 24.666], [7.521, 4.274, 22.703], [6.38, 9.49, 20.995], [2.47, 4.251, 20.545], [10.421, 6.036, 19.366], [7.521, 0.784, 22.703], [1.07, 4.314, 19.018], [7.52, 7.778, 22.702], [4.668, 9.528, 24.708], [3.521, 0.777, 24.282], [8.895, 2.634, 20.613], [6.107, 6.028, 23.186], [6.452, 0.799, 19.047], [3.522, 7.777, 24.286], [7.478, 9.532, 24.657], [6.474, 7.671, 18.987], [2.271, 4.28, 22.698], [9.172, 0.724, 19.059], [8.772, 7.778, 24.286], [9.921, 2.527, 24.707], [10.242, 0.778, 22.892], [10.243, 6.496, 17.174], [6.295, 4.264, 19.109], [4.668, 2.526, 24.711], [3.665, 2.527, 20.707], [1.133, 2.535, 20.986], [2.553, 0.798, 20.591], [7.478, 6.03, 24.659], [10.413, 9.28, 17.317], [8.881, 9.507, 20.861], [2.27, 7.778, 22.702], [0.858, 9.529, 23.182], [8.773, 0.778, 24.287], [4.799, 2.409, 17.192], [3.915, 7.869, 19.103], [1.122, 5.984, 21.039], [4.806, 6.35, 17.257], [6.019, 7.649, 14.94], [8.496, 6.926, 14.211], [9.792, 2.743, 17.232], [9.012, 4.53, 18.826], [8.605, 4.323, 16.757], [5.458, 3.881, 12.827], [5.248, 9.909, 14.018], [2.953, 4.946, 16.18], [1.185, 0.774, 19.029], [9.128, 7.862, 18.973], [3.777, 4.319, 18.925], [2.542, 9.728, 17.146], [6.229, 7.492, 16.748], [1.584, 9.318, 12.55], [8.102, 0.586, 16.657]]}, "structure_after_r2SCAN": {"cell_angstrom": [10.5, 10.5, 30.0], "elements": "Si O O O O O O O O O Si O Si O O Si Si Si O O O O Si O O O O O Si O O Si O O O Si Si O O O O O O O O Si O Si O O Si Si Si O Si Si Si Si O O Si O O Si O O O Si O O Si O O O Hf Hf Hf O O Hf Hf O O O O Hf O O O Hf O O Hf O O O Hf O O Hf Hf Hf O Hf O O O O Hf O Hf O O O Hf Hf O O O O Hf O Hf O Hf O O O O Hf O O O O O O O Hf O O O O Hf Hf O O O O O Ba O O Ta Ba Ba Ba O O O Ba Ta O Ba", "tags": "1011111110001011000010010010010011111100010010001011111110001100110001112112111111112222111212121212212112212222211121222121221212221121112112221111111111111111111", "positions_angstrom": [[9.137, 0.574, 13.257], [1.604, 3.578, 8.699], [8.848, 1.784, 9.62], [0.144, 3.188, 10.882], [9.641, 6.093, 11.988], [8.491, 9.697, 9.881], [5.678, 5.078, 15.346], [7.081, 6.053, 12.284], [2.88, 9.914, 10.255], [5.848, 6.997, 9.062], [1.526, 3.075, 7.166], [8.261, 9.441, 5.435], [9.117, 2.698, 10.911], [1.726, 1.472, 7.101], [8.176, 4.046, 10.949], [0.388, 6.654, 11.107], [8.939, 3.014, 6.081], [4.393, 4.19, 7.108], [9.164, 0.213, 7.558], [5.529, 4.785, 6.05], [2.266, 1.278, 12.252], [5.599, 0.946, 6.264], [9.341, 0.075, 5.94], [8.798, 1.822, 12.24], [7.541, 5.536, 7.619], [2.897, 3.779, 6.502], [9.534, 5.674, 15.409], [0.413, 10.182, 5.678], [8.28, 0.438, 8.878], [1.734, 6.688, 11.978], [4.138, 5.215, 8.341], [7.196, 8.347, 6.067], [0.594, 5.623, 9.872], [9.229, 9.654, 12.382], [0.406, 0.146, 10.626], [9.571, 8.872, 17.659], [9.772, 9.501, 10.859], [0.122, 0.862, 13.927], [1.435, 9.415, 7.918], [3.192, 10.084, 6.03], [8.231, 4.339, 5.378], [2.64, 11.012, 14.893], [5.116, 2.912, 7.804], [6.744, 0.899, 8.593], [8.258, 6.554, 9.875], [7.1, 5.345, 6.06], [7.702, 2.66, 7.105], [7.386, 6.855, 8.563], [3.324, 7.715, 8.776], [7.171, 6.848, 5.379], [1.209, 4.134, 10.138], [4.334, 6.525, 9.267], [1.852, 10.459, 11.356], [8.023, 10.858, 14.334], [3.015, 9.292, 8.768], [8.219, 5.672, 11.265], [6.134, 3.84, 16.266], [1.708, 10.411, 6.662], [7.702, 8.119, 7.596], [9.097, 1.572, 5.289], [1.692, 0.473, 13.639], [3.59, 5.304, 13.318], [4.488, 10.1, 8.259], [6.295, 1.896, 7.402], [10.516, 8.117, 10.567], [7.612, 6.824, 17.082], [5.653, 8.899, 6.085], [4.717, 10.113, 6.65], [10.487, 3.394, 6.592], [2.471, 4.281, 11.119], [2.987, 5.635, 11.911], [4.087, 6.232, 10.828], [4.793, 7.065, 25.045], [9.033, 7.113, 21.142], [5.13, 6.993, 19.685], [6.232, 10.568, 23.518], [10.477, 3.566, 19.531], [3.743, 7.041, 21.16], [8.255, 9.272, 16.827], [7.874, 1.859, 20.886], [2.69, 8.839, 20.963], [3.804, 10.607, 21.179], [6.51, 3.537, 21.338], [6.483, 7.108, 21.361], [2.351, 7.067, 24.994], [0.981, 3.567, 23.513], [10.044, 10.567, 25.044], [5.117, 1.818, 23.227], [7.618, 4.064, 16.934], [5.217, 3.547, 19.545], [5.48, 10.169, 17.414], [10.366, 8.817, 23.23], [5.268, 10.57, 19.627], [5.118, 8.816, 23.231], [1.267, 8.846, 19.516], [10.367, 5.318, 23.229], [10.493, 10.637, 19.801], [2.351, 3.567, 24.986], [6.276, 2.523, 15.33], [8.897, 5.316, 24.622], [6.234, 3.567, 23.523], [7.832, 5.339, 20.899], [10.044, 7.066, 25.044], [7.834, 8.797, 20.933], [1.264, 10.62, 21.389], [5.117, 5.316, 23.23], [2.393, 1.815, 23.031], [3.998, 1.682, 19.232], [0.982, 7.068, 23.518], [2.351, 10.571, 24.991], [3.645, 5.314, 24.619], [7.602, 3.57, 25.0], [7.645, 5.312, 23.038], [6.493, 10.509, 21.3], [2.612, 5.278, 20.896], [10.541, 7.056, 19.762], [7.645, 1.822, 23.038], [1.21, 5.369, 19.416], [7.644, 8.817, 23.037], [4.792, 10.566, 25.042], [3.645, 1.815, 24.616], [9.016, 3.628, 20.976], [6.231, 7.066, 23.52], [6.548, 1.818, 19.366], [3.646, 8.815, 24.62], [7.602, 10.57, 24.991], [6.585, 8.687, 19.292], [2.395, 5.318, 23.032], [9.281, 1.77, 19.318], [8.896, 8.816, 24.621], [10.045, 3.565, 25.042], [10.366, 1.816, 23.226], [10.252, 7.386, 17.549], [6.423, 5.306, 19.484], [4.792, 3.564, 25.045], [3.799, 3.534, 21.04], [1.26, 3.55, 21.3], [2.676, 1.818, 20.897], [7.602, 7.068, 24.993], [10.524, 10.2, 17.588], [9.005, 10.548, 21.169], [2.394, 8.816, 23.036], [0.982, 10.567, 23.517], [8.898, 1.816, 24.621], [5.05, 3.644, 17.466], [4.013, 8.893, 19.41], [1.255, 7.047, 21.394], [4.966, 7.253, 17.612], [6.039, 8.471, 15.277], [8.193, 7.463, 14.252], [10.209, 3.881, 17.54], [9.175, 5.494, 19.241], [8.979, 5.437, 17.106], [5.736, 4.079, 13.059], [5.392, 10.801, 14.666], [3.455, 5.554, 16.483], [1.3, 1.766, 19.336], [9.227, 8.879, 19.292], [3.909, 5.324, 19.279], [2.627, 10.589, 17.456], [6.366, 8.417, 17.086], [1.668, 9.556, 12.727], [8.641, 1.618, 16.686]]}, "run_times": ["melt and quench of 2 cells with the learned potential PET-MAD, 64 runs (163 atoms): 2,052 to 5,131 s each on 4 vCPUs (AMD EPYC, Intel Xeon).", "r²SCAN relaxation, 128 runs (163 atoms): 124 to 1,197 s each on 16 vCPUs (AMD EPYC, Intel Xeon).", "HSE06 single point, 4 runs (163 atoms): 412 to 1,347 s each on 16 vCPUs (AMD EPYC, Intel Xeon)."]}